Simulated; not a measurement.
{"property": "migration barrier of a dopant or an impurity", "host": "LaAlO3", "host_structure": "rhombohedral", "guest": "Ge", "defect": "interstitial Ge", "charge": 4, "unpaired_electrons": 0, "choice_of_charge": "A rough first look in r²SCAN tried the charges +4, +2 and 0. This one was taken as the lowest of those over part of the gap. It needn't be the stable one at a given Fermi level.", "definition": "The highest point of the lowest path that was found on which the guest can travel without end in at least one direction, counted from the defect's lowest form (a form is a relaxed local minimum), at a fixed charge and spin. As for diffusion in equilibrium, the path needn't pass through that form, though a guest that starts there has to get out of it first. The guest may take a host atom's site while that atom stays beside it (within 3.3 Å for the lowest form, unless the path has a lower one, and about 4.7 Å on the way, or 0.3 Å more in the larger cell). It leaves out the energy to form the defect, and any trapping at others.", "method": "Plane-wave PAW DFT in our DFT code, on the host's r²SCAN lattice, with the supercell fixed and all atoms free. Forms were relaxed from many starts and joined by climbing-image elastic bands, in r²SCAN at 420 eV, in 80 sites with one mean-value k-point. The search then went on from its low forms and hops in 270 sites with the Γ point. In all it took 188 relaxations and 170 bands in r²SCAN. r²SCAN's barrier is from single points on the deciding structures, at 520 eV with one mean-value k-point. HSE06's adds to each of those the change from r²SCAN to HSE06 in the 80-site cell, where both relaxed the forms and the bands. HSE06 had no search of its own. The barrier has no spin polarisation. Single points at 420 eV, with the searches' k-points, then tested the lowest form and the highest saddle against r²SCAN's triplet and, if that lay under 2.5 eV above, against a start with opposite spins. Warnings about magnetism can come from those. A charged cell has a uniform background, and no correction, which would nearly cancel in a barrier. There is no zero-point, thermal, spin–orbit or added dispersion term.", "known_errors": "Against measured barriers of interstitials, r²SCAN missed 13 in covalent semiconductors, mostly silicon, by 0.11 eV on average (at worst 0.75 too low); 5 of H, Li and He in TiO₂, SnO₂ and In₂O₃ by 0.42 eV on average (at worst 1.15 too low); and 10 loosely measured ones, most in nitrides, by 0.43 eV on average (at worst 1.15 too low). HSE06 did about as well. None was of a halogen or in HfO₂, ZrO₂ or Al₂O₃, and a measured barrier can include trapping or be along a harder direction. The search can miss a lower form or path. A second one, with other random starts and twice the effort, moved 3 of 97 barriers by over 0.1 eV. VASP, on the same structures, came within 0.02 eV of 18 r²SCAN barriers of closed-shell defects in hosts with a gap, on average, and 0.11 at worst.", "migration_barrier_eV": {"r2SCAN": 1.35, "HSE06": 1.51}, "r2SCAN_barrier_is_for_travel": "along [1 2 -1]", "directions": {"about": "These are r²SCAN's as relaxed, and those by extent count from form A. Directions and planes are in the conventional cell, and stand for their equivalents, which together may span more dimensions than one path does. All but the lowest had a lighter search, and so are upper bounds.", "r2SCAN_barriers_by_extent_of_travel_eV": {"along [1 2 -1]": 1.35, "in all three dimensions": 1.39}, "if_it_never_rests_on_a_host_site": {"r2SCAN_barrier_eV": 0.6, "from_a_form_whose_r2SCAN_energy_is_eV": 0.74, "which_is": "Ge between the sites. Nearest to the guest are 5 O at 1.69 to 1.87 Å."}}, "path": {"about": "Structures and energies here are r²SCAN's as relaxed, before the final single points, and energies count from form A. A letter stands for all of a form's copies by symmetry, and a hop may be taken either way. Up to five of the lowest forms are listed, with those on the path. Other atoms than those named may lie well off their sites.", "forms": {"A": {"r2SCAN_energy_eV": 0.0, "is": "Ge on a site of Al, with a displaced Al atom 2.8 Å from it. Nearest to the guest are 6 O at 1.83 to 1.95 Å."}, "B": {"r2SCAN_energy_eV": 0.02, "is": "Ge on a site of Al, with a displaced Al atom 2.8 Å from it. Nearest to the guest are 6 O at 1.82 to 1.96 Å."}, "C": {"r2SCAN_energy_eV": 0.06, "is": "Ge on a site of Al, with a displaced Al atom 2.4 Å from it. Nearest to the guest are 6 O at 1.79 to 2.11 Å."}, "D": {"r2SCAN_energy_eV": 0.18, "is": "Ge on a site of Al, with a displaced Al atom 2.4 Å from it. Nearest to the guest are 5 O at 1.78 to 1.96 Å and 1 O at 2.18 Å."}, "E": {"r2SCAN_energy_eV": 0.2, "is": "Ge on a site of Al, with a displaced Al atom 2.4 Å from it. Nearest to the guest are 6 O at 1.79 to 2.04 Å."}, "F": {"r2SCAN_energy_eV": 0.74, "is": "Ge between the sites. Nearest to the guest are 5 O at 1.69 to 1.87 Å."}, "G": {"r2SCAN_energy_eV": 1.02, "is": "Ge between the sites. Nearest to the guest are 5 O at 1.78 to 1.88 Å."}, "H": {"r2SCAN_energy_eV": 1.08, "is": "Ge between the sites. Nearest to the guest are 4 O at 1.77 Å."}}, "hops": [{"hop": 1, "between": ["F", "G"], "largest_moves": "Ge by 1.0 Å", "r2SCAN_energies_along_it_eV": [0.74, 0.84, 1.12, 1.27, 1.02]}, {"hop": 2, "between": ["H", "G"], "largest_moves": "O by 0.8 Å and Ge by 0.5 Å", "r2SCAN_energies_along_it_eV": [1.08, 1.17, 1.35, 1.16, 1.02], "is_the_highest": true}], "a_sequence_of_hops_that_repeats": [1, 2, 2, 1], "at_the_highest_saddle": "Nearest to the guest are 4 O at 1.76 to 1.83 Å.", "r2SCAN_top_of_the_lowest_path_found_that_passes_through_A_as_relaxed_eV": 2.22}, "r2SCAN_as_relaxed_by_sites_in_the_supercell_eV": {"80": 1.42, "270": 1.35, "80, for the larger cell's form and saddle": 1.4}, "structures": {"about": "The cells are the host's r²SCAN ones. The atoms are those within 4.5 Å of the guest, in Å from it, as r²SCAN relaxed them. The saddle needn't lie beside the lowest form.", "space_group": "R-3c (167)", "conventional_cell_ang": [[5.368, 0.0, 0.0], [-2.684, 4.649, 0.0], [0.0, 0.0, 13.11]], "supercell_ang": [[-8.052, -4.649, 13.11], [-8.052, 4.649, -13.11], [0.0, -9.297, -13.11]], "lowest_form": ["Ge 0.00 0.00 0.00", "O -1.35 -0.84 0.91", "O 1.37 -0.56 1.07", "O 0.21 -1.48 -1.16", "O -0.22 1.59 1.00", "O -1.23 0.73 -1.32", "O 1.22 1.01 -1.13", "Al 0.00 1.60 -2.26", "La 0.00 0.03 3.30", "La -0.01 -3.14 1.07", "La 2.75 -1.57 -1.15", "La -2.76 1.61 1.09", "La 2.75 1.63 1.09", "La -2.75 -1.58 -1.17", "La 0.03 -0.48 -3.70", "La -0.04 3.66 -0.79", "Al 2.70 -1.53 2.15", "Al -2.71 -1.52 2.15", "Al 0.00 3.16 2.23", "Al -0.01 -3.17 -2.23", "Al 2.76 1.59 -2.24", "Al -2.77 1.59 -2.25", "O 2.48 -3.04 1.02", "O -2.50 0.04 3.20", "O 1.31 2.22 3.16", "O -1.34 -3.72 -1.06", "O 1.31 -2.15 3.26", "O 2.47 0.01 -3.33", "O -2.48 3.14 -1.12", "O -1.35 -2.38 3.14", "O -1.25 2.20 -3.33", "O 1.25 2.41 -3.18", "O 3.96 0.69 -1.18", "O -4.01 -0.63 1.10", "O 1.37 3.85 1.05", "O -3.99 0.90 -1.07", "O -1.36 -2.29 -3.29", "O 4.04 -0.86 0.99", "O 2.86 0.03 3.22", "O -2.86 -3.05 1.04", "O -1.37 2.48 3.28", "O 1.33 -3.96 -1.21", "O -2.84 0.02 -3.34", "O 2.83 3.16 -1.14", "O 1.33 -2.46 -3.43", "O -1.32 4.08 1.15"], "highest_saddle": ["Ge 0.00 0.00 0.00", "O -1.07 0.36 -1.35", "O -1.08 -1.14 0.80", "O 1.37 -0.68 0.98", "O 1.37 0.71 -0.98", "O -1.89 1.29 0.90", "La 0.42 2.08 1.44", "Al -2.61 -0.18 -0.14", "La 0.36 -2.15 -1.52", "Al 0.29 -1.75 2.17", "Al 0.28 1.48 -2.38", "Al 2.98 -0.10 -0.08", "O 0.08 -0.07 3.16", "O 0.08 2.97 -1.13", "O -2.70 -1.70 -1.19", "O 2.75 -1.66 -1.18", "O 0.52 -0.13 -3.39", "O 0.51 -3.25 1.00", "O 3.03 1.48 1.02", "O -3.75 0.82 -1.11", "O -3.77 -0.73 1.11", "La -2.41 -0.11 3.22", "La -2.41 3.02 -1.20", "O -1.09 2.07 -3.42", "O -1.05 -2.54 3.11", "O -1.02 2.42 3.31", "O -1.03 3.95 1.14", "La -2.46 -3.31 1.00", "O -1.11 -2.36 -3.35", "La -2.46 -0.15 -3.46", "O -1.09 -3.95 -1.13", "O 1.69 -2.26 3.21", "O 1.66 2.30 -3.23", "O 1.72 2.21 3.28", "O 1.70 3.86 0.99", "O 4.17 -0.98 1.00", "O 4.19 0.60 -1.26", "La 3.01 -0.09 3.27", "Al -2.41 3.06 2.14", "La 3.00 3.07 -1.19"]}, "warnings_in_any_run_including_those_set_aside": {"cutoff_below_recommended": "The cutoff of 420 eV is below the recommended 500 eV.", "neb_end_point": "The first end point is at least 0.135 eV higher than another geometry on the same side of the energy maximum, so the barrier from this end point is underestimated.", "lost_moment": "An atom or the cell lost its initial magnetic moment."}, "run_times": ["a first look at one charge, with several r²SCAN relaxations side by side, in our DFT code (81 atoms): 134 s on 16 vCPUs (AMD EPYC).", "a stretch of the search, which is many r²SCAN relaxations and elastic bands, in our DFT code, 4 runs (81 to 271 atoms): 4,608 to 6,815 s each on 16 vCPUs (AMD EPYC).", "r²SCAN single point, in our DFT code, 2 runs (81 atoms): 18 to 31 s each on 16 vCPUs (AMD EPYC).", "r²SCAN single point, at the higher cutoff and on the finer mesh, in our DFT code, 9 runs (271 atoms): 88 to 112 s each on 16 vCPUs (AMD EPYC).", "relaxations in r²SCAN and then in HSE06, in our DFT code, 3 runs (81 atoms): 55 to 91 s each on 16 vCPUs (AMD EPYC).", "elastic bands in r²SCAN and then in HSE06, with their ends' relaxations, in our DFT code, 6 runs (81 atoms): 231 to 309 s each on 16 vCPUs (AMD EPYC).", "HSE06 single point, in our DFT code (81 atoms): 49 s on 16 vCPUs (AMD EPYC).", "r²SCAN single points that test a closed shell against spin-polarised states, in our DFT code (271 atoms): 324 s on 16 vCPUs (AMD EPYC).", "r²SCAN and HSE06 single points that test a closed shell against spin-polarised states, in our DFT code, 2 runs (81 atoms): 194 to 224 s each on 16 vCPUs (AMD EPYC)."]}